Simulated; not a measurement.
{"case": "C in place of As or P at the interface of In₀.₅Al₀.₅As on InP(001)", "method": "The results below are calculated by density functional theory, and not measured. Each follows the name of its functional. The learned potential PET-MAD relaxed 72 starting structures. From its lowest and displacements of the best, r²SCAN in our DFT code (PAW, 500 eV, Gaussian smearing of 0.1 eV) relaxed 18 to 0.02 eV/Å on a shifted 3×3 k-mesh, and gave the listed sites' values on 7×7. The cell keeps the clean superlattice's size. HSE06, also in our DFT code, ran on the whole cell at r²SCAN's structures. Its value is its difference from r²SCAN on 2×2, added to r²SCAN's. Taking that on 2×2 with another shift instead moves the energies and shifts that are given by up to 0.01 eV. Band edges are the bulk crystal's in the same functional, placed in the cell by the potential at its atoms. For the lower density, only each region's lowest site, and any undistorted rival of a distorted one, were relaxed again by r²SCAN in a wider cell, with spin where they had it and values on 4×4. The meshes leave a change of under about 0.03 eV between the densities unresolved. A site has spin only where a moment is given. Nothing has spin–orbit coupling.", "check_against_measurements": "Eight partition energies, of B, P and As between Si or Ge and SiGe and of Be and Zn at junctions on GaAs and InP, were compared with values worked out from measured concentrations, after scaling to the measured alloy where that differed. r²SCAN had the preferred side right in all eight and missed them by 0.05 eV (root mean square), and HSE06 by 0.07 eV, against 0.12 eV for guessing no preference. Arsenic was tested only against Ge, and the values on Si are means over two ordered alloys, of which that with 25% Ge gave P no preference. No measurement tested the segregation energies to the interface itself, the shifts, the offsets, any interstitial, any other dopant or host, or any other sort of junction.", "numerical_checks": "In 13 cases at such junctions, r²SCAN single points in VASP came within 0.02 eV of our DFT code's for one segregation energy each and any shift, and a finer k-mesh moved those by up to 0.02 eV. A longer search found no lower site for that energy. In eight more, with Li, Na, Cu, Br, Tl, Pb, Sc and Cd, r²SCAN in VASP came within 0.03 eV.", "limits": "This is one ordered interface at 0 K, with one dopant atom in each cell. It has no steps, dislocations, vacancies, clusters or second phases, which can dominate a real sample, and nothing tests whether so much of the dopant would dissolve.", "interface": "Calculated figures here are r²SCAN's, unless another method is named. The cell is a coherent (001) superlattice of 28 Å of InP and 31 Å of In₀.₅Al₀.₅As, in the zinc-blende structure, at r²SCAN's lattice constant of InP (a = 5.907 Å). The In₀.₅Al₀.₅As is stretched by 0.4% in the plane. The In₀.₅Al₀.₅As is an ordered stand-in for the random alloy, in which every As has two In and two Al neighbours. Its cations have the CuAu order, along an axis in the interface's plane. At both interfaces the InP ends in In, which bonds to As. The atoms and the period were relaxed in r²SCAN from the ideal lattice's sites. No intermixed or stepped interface was tried, and there are no dislocations.", "definitions": "The segregation energy is that of the cell with C on the lowest site found at the interface, less that with it on the lowest found in one side's interior, both in place of As or P. It is negative where the dopant prefers the interface, which reaches from about 5.4 Å under the boundary to 3.0 Å over it. The boundary is the height at which InP, below, meets In₀.₅Al₀.₅As. The energies in sites count from that lowest site at the interface. Every cell is neutral and has one dopant, so in an interior too the dopants form a sheet. Its carriers can pass to the other side, 1 to 2 nm away, so that reference isn't a bulk crystal's at a set Fermi level. The shift is the rise that the dopant gives to the bands of In₀.₅Al₀.₅As against those of InP, from the electrostatic potential at each side's deep atoms, followed along its slope to the boundary. Only one of the cell's two interfaces is doped. An offset is the edge of In₀.₅Al₀.₅As less that of InP. Sites that replace different atoms are compared at the chemical potentials that the crystals InP, InAs and AlAs set. It wasn't tried in place of In or Al or as an interstitial, where it may lie lower.", "warnings": ["Some of these results are doubtful; see the notes after them."], "dopant_density_in_1e14_per_cm2": 1.43, "segregation_energy_eV": {"from the interior of InP": {"r2SCAN": -0.28, "HSE06": -0.31}, "from the interior of In₀.₅Al₀.₅As": {"r2SCAN": 0.18, "HSE06": 0.2}}, "band_offset_shift_eV": {"r2SCAN": null, "HSE06": null}, "lowest_site_at_the_interface": {"relaxed_in": "r2SCAN", "place": "the first atomic layer of In₀.₅Al₀.₅As", "sort": "in place of As", "height_over_the_boundary_A": 0.8, "neighbours": "1 Al at 2.00 Å and 3 In at 2.24 to 2.25 Å", "replaces_atom": 77}, "partition_energy_eV": {"inside In₀.₅Al₀.₅As less inside InP": {"r2SCAN": -0.46, "HSE06": -0.51}}, "band_offsets_eV": {"r2SCAN": {"clean": {"valence": 0.15, "conduction": 0.27}}, "HSE06": {"clean": {"valence": 0.19, "conduction": 0.25}}}, "at_a_lower_density_in_r2SCAN": {"dopant_density_in_1e14_per_cm2": 0.72, "segregation_energy_eV": {"from the interior of InP": -0.31, "from the interior of In₀.₅Al₀.₅As": 0.18}, "band_offset_shift_eV": null, "neighbours_at_the_interface": "1 Al at 1.99 Å and 3 In at 2.23 to 2.24 Å"}, "sites": [{"relaxed_in": "r2SCAN", "place": "the interior of InP", "sort": "in place of P", "height_over_the_boundary_A": -14.1, "neighbours": "4 In at 2.23 Å", "replaces_atom": 37, "counts_as_the_interface": false, "energy_eV": {"r2SCAN": 0.28, "HSE06": 0.31}}, {"relaxed_in": "r2SCAN", "place": "the sixth atomic layer of InP", "sort": "in place of P", "height_over_the_boundary_A": -8.2, "neighbours": "4 In at 2.23 Å", "replaces_atom": 53, "counts_as_the_interface": false, "energy_eV": {"r2SCAN": 0.27}}, {"relaxed_in": "r2SCAN", "place": "the fourth atomic layer of InP", "sort": "in place of P", "height_over_the_boundary_A": -5.2, "neighbours": "4 In at 2.23 Å", "replaces_atom": 61, "counts_as_the_interface": true, "energy_eV": {"r2SCAN": 0.25}, "band_offset_shift_eV": {"r2SCAN": null}}, {"relaxed_in": "r2SCAN", "place": "the second atomic layer of InP", "sort": "in place of P", "height_over_the_boundary_A": -2.3, "neighbours": "4 In at 2.22 to 2.24 Å", "replaces_atom": 69, "counts_as_the_interface": true, "energy_eV": {"r2SCAN": 0.23}, "band_offset_shift_eV": {"r2SCAN": null}}, {"relaxed_in": "r2SCAN", "place": "the first atomic layer of In₀.₅Al₀.₅As", "sort": "in place of As", "height_over_the_boundary_A": 0.8, "neighbours": "1 Al at 2.00 Å and 3 In at 2.24 to 2.25 Å", "replaces_atom": 77, "counts_as_the_interface": true, "energy_eV": {"r2SCAN": 0.0, "HSE06": 0.0}, "band_offset_shift_eV": {"r2SCAN": null, "HSE06": null}}, {"relaxed_in": "r2SCAN", "place": "the interior of In₀.₅Al₀.₅As", "sort": "in place of As", "height_over_the_boundary_A": 15.4, "neighbours": "2 Al at 2.01 to 2.02 Å and 2 In at 2.26 Å", "replaces_atom": 117, "counts_as_the_interface": false, "energy_eV": {"r2SCAN": -0.18, "HSE06": -0.2}}], "change_in_an_electrons_potential_energy": {"about": "In r²SCAN, with the dopant on that lowest site: the median over the other atoms in slices of 4 Å, against the deep atoms of InP.", "height_over_the_boundary_A": [-26, -22, -19, -14, -10, -6, -2, 2, 6, 10, 14, 18, 22, 26, 29], "eV": [-0.05, -0.04, -0.02, 0.0, 0.04, 0.1, 0.21, 0.22, 0.07, -0.02, -0.05, -0.07, -0.07, -0.07, -0.06]}, "why_null": ["For r²SCAN's shift, HSE06's shift, the lower density's shift and a shift in sites: the doped cell has a partly filled band or bent bands, so that the shift depends on where it's read."], "structures": {"about": "Cartesian positions in Å, both relaxed in r²SCAN. The doped one has the lowest site at the interface, and began from PET-MAD's relaxed structure. Atoms count from 1.", "cell": [[8.3534, 0.0, 0.0], [0.0, 8.3534, 0.0], [0.0, 0.0, 59.0332]], "boundary_z": 28.12, "clean": ["In 0.000 0.000 0.766", "In 4.176 4.177 0.767", "In 4.176 0.000 0.718", "In 0.000 4.177 0.719", "P 2.099 0.019 2.221", "P 6.276 4.196 2.221", "P 6.253 -0.020 2.221", "P 2.077 4.157 2.221", "In 2.088 2.088 3.719", "In 6.265 6.265 3.718", "In 2.088 6.265 3.680", "In 6.264 2.088 3.680", "P 4.185 2.090 5.176", "P 0.009 6.267 5.176", "P 4.167 6.262 5.176", "P -0.010 2.085 5.176", "In 0.000 -0.001 6.655", "In 4.176 4.176 6.655", "In 4.176 -0.001 6.650", "In 0.000 4.176 6.650", "P 2.089 0.001 8.129", "P 6.266 4.178 8.129", "P 6.264 -0.003 8.129", "P 2.087 4.174 8.129", "In 2.088 2.087 9.608", "In 6.265 6.264 9.608", "In 2.088 6.264 9.604", "In 6.265 2.088 9.604", "P 4.177 2.088 11.083", "P 0.001 6.264 11.083", "P 4.176 6.264 11.083", "P -0.001 2.087 11.083", "In 0.000 -0.001 12.560", "In 4.176 4.176 12.560", "In 4.176 -0.001 12.559", "In 0.000 4.176 12.560", "P 2.088 -0.001 14.036", "P 6.265 4.176 14.036", "P 6.265 -0.001 14.036", "P 2.088 4.176 14.036", "In 2.088 2.087 15.513", "In 6.265 6.264 15.513", "In 2.088 6.264 15.513", "In 6.265 2.087 15.513", "P 4.176 2.086 16.990", "P -0.001 6.263 16.990", "P 4.177 6.265 16.990", "P 0.000 2.088 16.990", "In 0.000 -0.001 18.464", "In 4.176 4.176 18.464", "In 4.176 -0.001 18.468", "In 0.000 4.176 18.468", "P 2.086 -0.002 19.943", "P 6.263 4.175 19.943", "P 6.267 0.000 19.943", "P 2.090 4.177 19.943", "In 2.088 2.088 21.418", "In 6.264 6.264 21.417", "In 2.088 6.264 21.422", "In 6.265 2.088 21.422", "P 4.174 2.079 22.897", "P -0.003 6.255 22.897", "P 4.179 6.274 22.897", "P 0.002 2.097 22.897", "In -0.001 0.000 24.354", "In 4.176 4.176 24.354", "In 4.176 0.000 24.392", "In -0.001 4.176 24.392", "P 2.068 -0.012 25.852", "P 6.245 4.165 25.852", "P 6.284 0.011 25.852", "P 2.107 4.188 25.852", "In 2.088 2.088 27.306", "In 6.265 6.265 27.306", "In 2.088 6.265 27.354", "In 6.265 2.089 27.354", "As 4.153 1.977 28.913", "As -0.024 6.154 28.913", "As 4.200 6.378 28.913", "As 0.023 2.201 28.913", "In -0.002 0.001 30.344", "In 4.175 4.177 30.344", "Al 4.175 0.001 30.388", "Al -0.001 4.178 30.387", "As 2.166 -0.110 31.831", "As 6.343 4.067 31.831", "As 6.185 0.112 31.831", "As 2.008 4.288 31.831", "In 2.087 2.089 33.275", "In 6.264 6.266 33.275", "Al 2.087 6.266 33.315", "Al 6.264 2.090 33.315", "As 4.255 1.998 34.761", "As 0.078 6.175 34.761", "As 4.096 6.358 34.762", "As -0.080 2.182 34.761", "In -0.001 0.002 36.224", "In 4.175 4.178 36.224", "Al 4.176 0.001 36.229", "Al -0.001 4.178 36.229", "As 2.175 -0.090 37.692", "As 6.352 4.086 37.692", "As 6.176 0.093 37.692", "As 1.999 4.270 37.692", "In 2.087 2.089 39.155", "In 6.264 6.266 39.155", "Al 2.087 6.266 39.159", "Al 6.264 2.089 39.159", "As 4.264 2.000 40.622", "As 0.087 6.177 40.622", "As 4.087 6.356 40.622", "As -0.089 2.179 40.622", "In -0.001 0.001 42.087", "In 4.175 4.178 42.088", "Al 4.176 0.002 42.088", "Al -0.001 4.178 42.088", "As 2.177 -0.088 43.553", "As 6.353 4.088 43.553", "As 6.175 0.091 43.553", "As 1.998 4.267 43.553", "In 2.087 2.090 45.018", "In 6.264 6.266 45.018", "Al 2.087 6.266 45.018", "Al 6.264 2.089 45.018", "As 4.265 2.001 46.483", "As 0.089 6.177 46.483", "As 4.086 6.354 46.484", "As -0.090 2.177 46.484", "In -0.001 0.000 47.951", "In 4.176 4.177 47.951", "Al 4.176 0.001 47.947", "Al -0.001 4.177 47.947", "As 2.179 -0.087 49.414", "As 6.356 4.089 49.414", "As 6.173 0.089 49.414", "As 1.996 4.266 49.414", "In 2.088 2.089 50.882", "In 6.264 6.266 50.881", "Al 2.088 6.266 50.877", "Al 6.264 2.089 50.877", "As 4.268 2.009 52.344", "As 0.091 6.186 52.344", "As 4.085 6.345 52.344", "As -0.092 2.168 52.344", "In 0.000 0.000 53.831", "In 4.176 4.177 53.831", "Al 4.176 0.000 53.791", "Al -0.001 4.177 53.791", "As 2.198 -0.079 55.275", "As 6.375 4.098 55.275", "As 6.154 0.079 55.275", "As 1.977 4.256 55.275", "In 2.088 2.089 56.762", "In 6.265 6.265 56.762", "Al 2.088 6.265 56.719", "Al 6.265 2.088 56.719", "As 4.288 2.112 58.193", "As 0.112 6.289 58.193", "As 4.064 6.241 58.193", "As -0.112 2.065 58.193"], "doped": ["In -0.025 -0.011 0.851", "In 4.151 4.165 0.851", "In 4.151 -0.011 0.804", "In -0.025 4.165 0.804", "P 2.074 0.005 2.313", "P 6.251 4.182 2.313", "P 6.228 -0.033 2.312", "P 2.052 4.144 2.312", "In 2.062 2.074 3.819", "In 6.239 6.251 3.819", "In 2.062 6.251 3.781", "In 6.239 2.074 3.782", "P 4.159 2.074 5.284", "P -0.017 6.251 5.283", "P 4.141 6.246 5.283", "P -0.035 2.070 5.283", "In -0.027 -0.017 6.771", "In 4.149 4.160 6.772", "In 4.149 -0.017 6.767", "In -0.028 4.160 6.766", "P 2.061 -0.017 8.253", "P 6.239 4.160 8.252", "P 6.237 -0.021 8.253", "P 2.059 4.156 8.252", "In 2.059 2.069 9.739", "In 6.237 6.246 9.741", "In 2.058 6.246 9.737", "In 6.236 2.069 9.736", "P 4.148 2.068 11.219", "P -0.028 6.244 11.224", "P 4.146 6.244 11.221", "P -0.030 2.067 11.221", "In -0.031 -0.020 12.709", "In 4.146 4.155 12.706", "In 4.146 -0.021 12.706", "In -0.031 4.154 12.710", "P 2.059 -0.021 14.190", "P 6.232 4.152 14.191", "P 6.232 -0.021 14.190", "P 2.059 4.151 14.191", "In 2.060 2.064 15.681", "In 6.230 6.242 15.673", "In 2.057 6.242 15.673", "In 6.227 2.065 15.681", "P 4.143 2.061 17.173", "P -0.033 6.239 17.151", "P 4.144 6.241 17.158", "P -0.033 2.063 17.156", "In -0.035 -0.028 18.638", "In 4.142 4.159 18.653", "In 4.142 -0.034 18.659", "In -0.035 4.153 18.639", "P 2.044 -0.039 20.129", "P 6.236 4.157 20.127", "P 6.240 -0.037 20.130", "P 2.047 4.158 20.127", "In 2.049 2.060 21.599", "In 6.256 6.234 21.635", "In 2.027 6.234 21.637", "In 6.233 2.061 21.603", "P 4.139 2.053 23.063", "P -0.036 6.222 23.166", "P 4.142 6.240 23.073", "P -0.034 2.069 23.081", "In -0.033 0.013 24.604", "In 4.141 4.146 24.541", "In 4.142 -0.031 24.564", "In -0.032 4.097 24.654", "P 2.070 0.012 26.056", "P 6.178 4.068 26.068", "P 6.214 0.027 26.054", "P 2.106 4.084 26.073", "In 2.342 2.030 27.668", "In 6.192 6.229 27.420", "In 2.097 6.231 27.460", "In 5.955 2.032 27.695", "C 4.132 1.938 29.005", "As -0.054 6.152 28.987", "As 4.163 6.353 29.060", "As -0.014 2.189 28.930", "In -0.022 0.024 30.391", "In 4.146 3.857 30.173", "Al 4.154 0.305 30.160", "Al -0.025 4.141 30.415", "As 2.216 -0.063 31.762", "As 6.268 4.050 31.785", "As 6.098 0.157 31.772", "As 2.038 4.264 31.778", "In 2.058 2.093 33.244", "In 6.190 6.283 33.165", "Al 2.108 6.283 33.212", "Al 6.244 2.097 33.283", "As 4.232 2.003 34.741", "As 0.050 6.182 34.641", "As 4.071 6.368 34.728", "As -0.105 2.185 34.739", "In -0.021 -0.021 36.159", "In 4.155 4.188 36.186", "Al 4.156 0.007 36.198", "Al -0.021 4.208 36.163", "As 2.146 -0.091 37.658", "As 6.339 4.101 37.653", "As 6.166 0.092 37.658", "As 1.971 4.285 37.653", "In 2.059 2.097 39.113", "In 6.245 6.272 39.131", "Al 2.065 6.272 39.135", "Al 6.251 2.097 39.122", "As 4.241 2.004 40.588", "As 0.066 6.180 40.609", "As 4.067 6.358 40.605", "As -0.109 2.184 40.603", "In -0.021 0.007 42.076", "In 4.155 4.176 42.070", "Al 4.155 0.008 42.070", "Al -0.022 4.181 42.078", "As 2.157 -0.085 43.547", "As 6.330 4.088 43.548", "As 6.153 0.094 43.547", "As 1.979 4.267 43.549", "In 2.067 2.090 45.023", "In 6.241 6.268 45.019", "Al 2.067 6.267 45.020", "Al 6.242 2.090 45.023", "As 4.244 2.000 46.496", "As 0.066 6.177 46.492", "As 4.065 6.353 46.495", "As -0.112 2.176 46.495", "In -0.023 -0.001 47.970", "In 4.154 4.177 47.971", "Al 4.154 -0.001 47.967", "Al -0.023 4.177 47.965", "As 2.156 -0.091 49.441", "As 6.334 4.086 49.441", "As 6.151 0.085 49.441", "As 1.974 4.262 49.441", "In 2.065 2.085 50.917", "In 6.242 6.262 50.918", "Al 2.065 6.262 50.913", "Al 6.242 2.085 50.912", "As 4.245 2.004 52.387", "As 0.068 6.180 52.388", "As 4.061 6.339 52.388", "As -0.115 2.162 52.388", "In -0.024 -0.006 53.883", "In 4.153 4.171 53.883", "Al 4.152 -0.006 53.842", "Al -0.024 4.170 53.843", "As 2.174 -0.087 55.334", "As 6.351 4.090 55.334", "As 6.130 0.071 55.334", "As 1.954 4.247 55.334", "In 2.064 2.080 56.830", "In 6.240 6.257 56.830", "Al 2.064 6.256 56.787", "Al 6.240 2.080 56.787", "As 4.264 2.101 58.269", "As 0.087 6.278 58.269", "As 4.040 6.230 58.269", "As -0.137 2.054 58.269"]}, "notes_on_the_results": {"warnings": ["In r²SCAN C lies lower inside In₀.₅Al₀.₅As than on any site that was found at the interface."]}, "run_times": ["r²SCAN relaxation in our DFT code, 19 runs (160 atoms): 196 to 679 s each on 16 vCPUs (AMD EPYC).", "search of the dopant's sites with the learned potential PET-MAD (160 atoms): 134 s on 16 vCPUs (Intel Xeon).", "r²SCAN single point in our DFT code, 10 runs (2 to 160 atoms): 6 to 124 s each on 16 vCPUs (AMD EPYC).", "r²SCAN single point in our DFT code, 13 runs (160 atoms): 168 to 470 s each on 32 vCPUs (AMD EPYC).", "HSE06 single point in our DFT code, 8 runs (160 atoms): 149 to 235 s each on 32 vCPUs (AMD EPYC).", "HSE06 single point in our DFT code, 2 runs (2 atoms): 7 to 9 s each on 16 vCPUs (AMD EPYC).", "r²SCAN relaxation in our DFT code, 4 runs (320 atoms): 171 to 551 s each on 32 vCPUs (AMD EPYC).", "r²SCAN single point in our DFT code, 4 runs (320 atoms): 383 to 420 s each on 60 vCPUs (AMD EPYC, Intel Xeon).", "r²SCAN band edges of a bulk crystal in our DFT code, 4 runs (2 to 8 atoms): 5 to 17 s each on 16 vCPUs (AMD EPYC).", "HSE06 band edges of a bulk crystal in our DFT code, 2 runs (2 to 8 atoms): 9 to 32 s each on 16 vCPUs (AMD EPYC)."]}